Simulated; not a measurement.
{"formula": "C7H3N3O4", "space_group": "Pbcn", "property": "effective masses", "method": {"name": "r²SCAN+rVV10 without spin–orbit coupling or phonons, as the bare bands' conductivity masses, averaged over each edge's carriers at 300 K", "program": "The DFT code and BoltzTraP2 26.3.1", "known_error": "We have no test on crystals of molecules or on bands as narrow as its electrons', whose masses depend strongly on the functional, and whose real carriers often hop as small polarons."}, "notes": ["A carrier's mass is the harmonic mean over directions.", "The distance to the next band is the least at one k-point, among the states within 0.1 eV of the edge.", "Values are capped at 50 mₑ. A heavier mass is only rough, and the interpolation's noise can make it far too light.", "Coordinates of k are in the reciprocal axes of the conventional cell.", "The remaining notes are on the crystal's structure and ground state.", "In a crystal of molecules, the gap in r²SCAN+rVV10 was typically 35 to 45% narrower than by G₀W₀ in our tests."], "structure": {"cell": {"a": 12.772, "b": 8.985, "c": 6.173}, "sites": [["C", "4c", 0, 0.0244, 0.25], ["C", "4c", 0, 0.5518, 0.25], ["C", "4c", 0, 0.8663, 0.25], ["C", "8d", 0.0916, 0.2168, 0.7191], ["C", "8d", 0.0931, 0.3707, 0.7237], ["H", "4c", 0, 0.4312, 0.25], ["H", "8d", 0.1668, 0.4277, 0.6991], ["O", "8d", 0.1864, 0.025, 0.5693], ["O", "8d", 0.2288, 0.2999, 0.2352], ["N", "4c", 0, 0.153, 0.25], ["N", "8d", 0.1905, 0.1415, 0.6721]], "relaxed_in": "r²SCAN+rVV10", "starting_structure": "a measured one from the Crystallography Open Database"}, "values": {"electron_mass_mₑ": 3.7, "electron_masses_by_direction_mₑ": {"along a": 1.7, "along b": 7.6, "along c": 10}, "electron_density_of_states_mass_mₑ": 6.5, "effective_density_of_conduction_states_at_300_K_per_cm3": 4.1e+20, "conduction_bottom_at": "near k = (0, 0, 0.2)", "distance_to_the_next_conduction_band_eV": 0.0, "hole_mass_mₑ": 1.1, "hole_masses_by_direction_mₑ": {"along b": 0.58, "along c": 1.0, "along a": "over 50"}, "hole_density_of_states_mass_mₑ": 2.9, "effective_density_of_valence_states_at_300_K_per_cm3": 1.2e+20, "valence_top_at": "zone-boundary point k = (0, 0.5, 0)", "distance_to_the_next_valence_band_eV": 0.0}, "ground_state": {"method": "r²SCAN+rVV10", "program": "dft", "energy_above_hull_meV_per_atom": 638, "magnetic_order": "none"}, "notes_on_the_results": {"notes": ["Holes, whose edge lies at the zone-boundary point k = (0, 0.5, 0): 0.58 mₑ along b, 1.00 along c and 1600 along a, with a harmonic mean of 1.10. Their density-of-states mass, with all bands and valleys, is 2.89 mₑ. Two bands meet at the edge, to within 5 meV.", "The remaining notes are on the crystal's structure and ground state.", "Its volume ends 8% smaller than in the measured structure from which it began. The calculation leaves out thermal and zero-point expansion."]}, "run_times": {"this_property": ["r²SCAN+rVV10 single point with band energies, 6 runs (68 atoms, 12 k-points): from 9 s (bands at 2 k-points) to 3.1 min (bands at 320 k-points) on 16 vCPUs (Intel Xeon), summing to 9.6 min.", "BoltzTraP2, band interpolation and Boltzmann transport (68 atoms, 10 bands, 376 irreducible k-points): 7 s on 4 vCPUs (Intel Xeon).", "Together these used 2.6 vCPU-hours."]}}